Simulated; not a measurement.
{"formula": "Ba7MnFe6F34", "space_group": "C2/m", "property": "electronic permittivity and Born charges", "method": {"name": "HSE06 perturbation theory, with the ions held, on the structure from r²SCAN+U (U = 1.7 eV on Mn and 2.5 eV on Fe), in its magnetic order", "program": "dft", "known_error": "In our tests of HSE06 on 15 magnetic insulators, beside four in which it gave no value or didn't finish, the electronic permittivity was typically 6% from the measured one, and no crystal's mean error was much over 10%, except in two compounds of Eu, whose values were 20 and 51% too high."}, "notes": ["The indices and the reflectance, at normal incidence, hold well below the gap and above the vibrations, and the polarisability is by Clausius and Mossotti's relation. A single permittivity is a mean over directions, and the single index and the reflectance follow from the mean electronic permittivity. The principal indices are listed lowest first, and the birefringence is their spread.", "Tensors have x along a and y in the plane of a and b, and a Born tensor is that of the atom at its site's listed position, with a row for each direction of the field. An element's sites are numbered in the structure's order.", "The structure's stability wasn't tested in HSE06.", "The remaining notes are on the crystal's structure and ground state.", "In our tests on five chlorides and bromides, the gap in r²SCAN with a U was up to 1.5 eV too narrow. We have tested no fluoride, whose gap may be several eV too narrow.", "r²SCAN+U can choose the wrong magnetic order, or give one to a crystal that really has none."], "caution": "The crystal's structure or ground state is in some doubt; see the notes after the results.", "values": {"electronic_permittivity": 2.37, "refractive_index": 1.54, "principal_refractive_indices": [1.536, 1.538, 1.545], "birefringence": 0.009, "reflectance_below_the_gap": 0.045, "electronic_polarisability_Å3_per_formula_unit": 54.9, "electronic_permittivity_tensor": [[2.36, 0, 0], [0, 2.39, 0], [0, 0, 2.36]], "born_charges_e": [{"site": "Ba1", "mean": 2.74, "tensor": [[2.85, 0, 0.16], [0, 2.85, 0], [0.19, 0, 2.53]]}, {"site": "Ba2", "mean": 2.65, "tensor": [[2.51, 0, -0.03], [0, 2.9, 0], [-0.01, 0, 2.55]]}, {"site": "Ba3", "mean": 2.68, "tensor": [[2.83, 0.02, 0.03], [-0.06, 2.53, 0.11], [0.02, 0.09, 2.68]]}, {"site": "Mn", "mean": 2.4, "tensor": [[2.7, 0, -0.13], [0, 2.43, 0], [0.1, 0, 2.08]]}, {"site": "Fe1", "mean": 3.38, "tensor": [[3.08, 0, 0], [0, 3.6, 0], [-0.16, 0, 3.46]]}, {"site": "Fe2", "mean": 3.39, "tensor": [[3.45, 0.11, -0.06], [0.17, 3.33, -0.03], [-0.05, -0.03, 3.4]]}, {"site": "F1", "mean": -1.25, "tensor": [[-1.01, 0, -0.44], [0, -0.88, 0], [-0.39, 0, -1.86]]}, {"site": "F2", "mean": -1.18, "tensor": [[-0.99, 0, -0.23], [0, -0.94, 0], [-0.3, 0, -1.62]]}, {"site": "F3", "mean": -1.23, "tensor": [[-1.3, 0, 0.3], [0, -1.47, 0], [0.3, 0, -0.93]]}, {"site": "F4", "mean": -1.25, "tensor": [[-2.03, -0.09, -0.08], [-0.07, -0.94, 0.18], [-0.09, 0.2, -0.79]]}, {"site": "F5", "mean": -1.22, "tensor": [[-0.95, 0.26, -0.11], [0.2, -1.34, 0.49], [-0.09, 0.47, -1.36]]}, {"site": "F6", "mean": -1.21, "tensor": [[-0.94, 0.47, 0.31], [0.49, -1.56, -0.56], [0.33, -0.51, -1.13]]}, {"site": "F7", "mean": -1.19, "tensor": [[-0.83, -0.19, 0.1], [-0.21, -1.22, -0.24], [0.09, -0.27, -1.51]]}, {"site": "F8", "mean": -1.26, "tensor": [[-1.1, 0, -0.1], [0.04, -1.34, 0.43], [-0.09, 0.42, -1.35]]}, {"site": "F9", "mean": -1.2, "tensor": [[-1.79, -0.07, 0.07], [-0.09, -1.03, -0.06], [0.07, -0.08, -0.77]]}, {"site": "F10", "mean": -1.21, "tensor": [[-1.18, -0.32, 0.03], [-0.31, -1.34, 0.11], [0.03, 0.11, -1.13]]}]}, "structure": {"cell": {"a": 17.111, "b": 11.378, "c": 7.706, "beta": 102.04}, "sites": [["Ba", "2a", 0, 0, 0], ["Ba", "4i", 0.2636, 0, 0.131], ["Ba", "8j", 0.1415, 0.2991, 0.2956], ["Mn", "2d", 0, 0.5, 0.5], ["Fe", "4i", 0.1744, 0, 0.541], ["Fe", "8j", 0.1098, 0.2424, 0.7987], ["F", "4i", 0.1135, 0, 0.3019], ["F", "4i", 0.2521, 0, 0.7634], ["F", "4i", 0.4317, 0, 0.6865], ["F", "8j", 0.0005, 0.2056, 0.7969], ["F", "8j", 0.0846, 0.362, 0.611], ["F", "8j", 0.1086, 0.1233, 0.6105], ["F", "8j", 0.1201, 0.3689, 0.9659], ["F", "8j", 0.1338, 0.1303, 0.9956], ["F", "8j", 0.2215, 0.2603, 0.8042], ["F", "8j", 0.2392, 0.1181, 0.4558]], "relaxed_in": "r²SCAN+U (U = 1.7 eV on Mn and 2.5 eV on Fe)", "starting_structure": "a calculated one from the Materials Project"}, "ground_state": {"method": "r²SCAN+U", "program": "dft", "energy_above_hull_meV_per_atom": 0, "magnetic_order": "ferrimagnetic", "kind_of_order_is_decided_in_this_method": false}, "notes_on_the_results": {"notes": ["The remaining notes are on the crystal's structure and ground state.", "The magnetic order is undecided, since the lowest states are too close to rank with confidence."]}, "run_times": {"this_property": ["HSE06 single point (48 atoms, 9 k-points, spin-polarised): 97 s on 16 vCPUs (AMD EPYC).", "HSE06 DFPT permittivity and Born charges with their ground state (48 atoms, 9 k-points, spin-polarised): 83 min on 32 vCPUs (AMD EPYC).", "Together these used 45 vCPU-hours."]}}